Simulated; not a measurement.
{"formula": "Cs2KBi2Br9", "space_group": "P-3m1", "property": "effective masses", "method": {"name": "r²SCAN+rVV10 without spin–orbit coupling or phonons, as the bare bands' conductivity masses, averaged over each edge's carriers at 300 K", "program": "The DFT code and BoltzTraP2 26.3.1", "known_error": "Without spin–orbit coupling, masses in compounds of Tl, Pb, Bi, Po or At can be far off, and in our tests on two lead chalcogenides were about four times the measured ones or more."}, "notes": ["A carrier's mass is the harmonic mean over directions.", "The distance to the next band is the least at one k-point, among the states within 0.1 eV of the edge.", "Spin–orbit coupling on its heavy atoms can change the masses markedly.", "Coordinates of k are in the reciprocal axes of the conventional cell.", "The remaining notes are on the crystal's structure and ground state.", "Without spin–orbit coupling, the gap in r²SCAN+rVV10 of a compound of Pb, Bi or Po can be far wider than the real one, as it is in PbTe and Bi₂Te₃.", "With spin–orbit coupling a gap in r²SCAN+rVV10 is usually too narrow, so it needn't be nearer the real one than the gap without."], "caution": "Some of these results are doubtful; see the notes after them.", "structure": {"cell": {"a": 7.851, "c": 9.796}, "sites": [["Cs", "2d", "1/3", "2/3", 0.3365], ["K", "1a", 0, 0, 0], ["Bi", "2d", "1/3", "2/3", 0.8068], ["Br", "3e", 0.5, 0, 0], ["Br", "6i", 0.1621, 0.8379, 0.6611]], "relaxed_in": "r²SCAN+rVV10", "starting_structure": "a calculated one, made by putting other elements into a structure from the Materials Project or the Crystallography Open Database and relaxing it with the learned potential PET-OMat"}, "values": {"electron_mass_mₑ": 0.41, "electron_masses_by_direction_mₑ": {"in the ab plane": 0.33, "along c": 0.82}, "electron_density_of_states_mass_mₑ": 0.43, "effective_density_of_conduction_states_at_300_K_per_cm3": 7e+18, "conduction_bottom_at": "Γ", "distance_to_the_next_conduction_band_eV": 0.49, "hole_mass_mₑ": 1.3, "hole_masses_by_direction_mₑ": {"in the ab plane": 2.0, "along c": 0.74}, "hole_density_of_states_mass_mₑ": 3.6, "effective_density_of_valence_states_at_300_K_per_cm3": 1.7e+20, "valence_top_at": "near k = (0.11, 0.11, 0)", "distance_to_the_next_valence_band_eV": 0.49}, "ground_state": {"method": "r²SCAN+rVV10", "program": "dft", "energy_above_hull_meV_per_atom": 28, "magnetic_order": "none"}, "notes_on_the_results": {"notes": ["With spin–orbit coupling the conduction bottom is at A, so the electrons' masses may differ from these."]}, "run_times": {"this_property": ["r²SCAN+rVV10 single point with band energies, 5 runs (14 atoms, 18 k-points): from 8 s (bands at 20 k-points) to 23 s (bands at 320 k-points) on 16 vCPUs, summing to 81 s.", "r²SCAN+rVV10 single point with band energies (14 atoms, 18 k-points, bands at 1 k-point): 8 s on 4 vCPUs (Intel Xeon).", "BoltzTraP2, band interpolation and Boltzmann transport (14 atoms, 5 bands, 314 irreducible k-points): 2 s on 4 vCPUs (AMD EPYC).", "Together these used 22 vCPU-minutes."]}}